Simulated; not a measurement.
{"formula": "CaY2Pt3", "space_group": "P4/mmm", "property": "relaxed structure and formation energy", "method": {"name": "r²SCAN", "program": "our DFT code", "known_error": "On alloys and other crystals with few anions or none in our tests, it missed measured formation enthalpies by 0.05 eV per atom and volumes by 1.5% on average. Its competing phases and elements may have used any of our builds. Put on one zero, their energies agreed within 0.13 meV per atom in nine of ten, but about one magnetic run in fifty ended in another state."}, "notes": ["A learned potential took the relaxation's first steps, and DFT finished it. No distortion of lower symmetry was looked for, except any that an order of spins or orbitals brings, so the crystal may be unstable against one.", "The values with spin–orbit coupling rest on a further run, with no atom moved. All the others leave it out. In our tests on six compounds, our DFT code and VASP differed by 0.01 eV per atom on average in the coupling's effect on the formation energy.", "The hull is built from a list of measured and predicted phases of these elements, in the same method. Most of those were relaxed by a learned potential and then loosely by DFT, which in a few left the potential's cell as it was.", "In our tests the cohesive energies of 22 transition metals missed by 0.4 eV per atom on average, and a compound carries its elements' errors in proportion.", "The states at the Fermi level are averaged over about 0.1 eV.", "A label such as Pt1 counts that element's sites, in the structure's order.", "The formation energy is relative to fcc Ca, hcp Y (ferromagnetic in r²SCAN, unlike the real metal; the moments lower that metal by about 40 meV per Y atom) and fcc Pt.", "Our list of phases has no other structure of this formula, so none was compared."], "values": {"formation_energy_eV_per_atom": -1.192, "energy_above_hull_meV_per_atom": 39, "cohesive_energy_eV_per_atom": 5.75, "band_gap_eV": 0.0, "states_at_fermi_level_per_eV_per_atom": 0.46, "unenhanced_sommerfeld_coefficient_mJ_per_K2_per_mol_of_atoms": 1.09, "density_g_per_cm3": 10.5, "volume_Å3_per_atom": 21.18, "magnetic_order": "none", "formation_energy_with_spin_orbit_eV_per_atom": -1.143, "band_gap_with_spin_orbit_eV": 0.0, "states_at_fermi_level_with_spin_orbit_per_eV_per_atom": 0.46, "dimensions_of_bonding": 3, "is_polar": false, "nearest_neighbours_Å": {"Y–Pt": 2.93, "Ca–Pt": 3.11}, "neighbours": {"Ca": "8 Pt at 3.11 Å, 4 Ca at 3.48 Å and 2 Y at 3.50 Å", "Y": "8 Pt (4 at 2.93 and 4 at 3.02 Å), 5 Y (4 at 3.48 and 1 at 3.52 Å) and 1 Ca at 3.50 Å", "Pt1": "8 Y at 3.02 Å and 6 Pt (2 at 3.35 and 4 at 3.48 Å)", "Pt2": "4 Y at 2.93 Å, 4 Ca at 3.11 Å and 5 Pt (1 at 3.35 and 4 at 3.48 Å)"}, "lowest_mixture_of_other_formulas": [{"formula": "CaYPt2", "space_group": "Pmn2_1", "share_of_atoms": 0.667, "formation_energy_eV_per_atom": -1.172, "structure_is_by_analogy": true}, {"formula": "YPt", "space_group": "Pnma", "share_of_atoms": 0.333, "formation_energy_eV_per_atom": -1.351, "structure_is_from": "the Materials Project"}], "energy_above_that_mixture_meV_per_atom": 39}, "structure": {"cell": {"a": 3.477, "c": 10.513}, "sites": [["Ca", "1a", 0, 0, 0], ["Y", "2g", 0, 0, 0.3325], ["Pt", "1d", 0.5, 0.5, 0.5], ["Pt", "2h", 0.5, 0.5, 0.1813]], "relaxed_in": "r²SCAN", "before_relaxation": {"source": "a calculated one from the Alexandria database", "space_group": "P4/mmm", "cell": {"a": 3.472, "c": 10.701}, "sites": [["Ca", "1a", 0, 0, 0], ["Y", "2g", 0, 0, 0.3312], ["Pt", "1d", 0.5, 0.5, 0.5], ["Pt", "2h", 0.5, 0.5, 0.1803]]}}, "notes_on_the_results": {"notes": ["The relaxed crystal is itself among the listed phases, one from Alexandria.", "No lower state came from starting with parallel spins."]}, "run_times": {"relaxation_and_ground_state": ["The learned potential PET-MAD, first guess at the structure, which DFT may not use (6 atoms): 9 s on 4 vCPUs (AMD EPYC).", "Our DFT code, r²SCAN single point, 5 runs (6 atoms): from 8 s (256 k-points, light settings) to 13 s (726 k-points) on 4 vCPUs (AMD EPYC), summing to 53 s.", "Our DFT code, r²SCAN relaxation (6 atoms, 288 k-points, 5 steps): 13 s on 4 vCPUs (AMD EPYC).", "Our DFT code, r²SCAN relaxation (6 atoms, 726 k-points, 5 steps): 8 s on 16 vCPUs (AMD EPYC).", "Our DFT code, r²SCAN single point with band energies (6 atoms, 384 k-points, bands at 164 k-points): 15 s on 4 vCPUs (AMD EPYC).", "Our DFT code, r²SCAN single point with density of states (6 atoms, 144 k-points, 1,152-point k-mesh for the density of states): 14 s on 4 vCPUs (AMD EPYC).", "Our DFT code, r²SCAN+SOC single point with density of states (6 atoms, 144 k-points, 1,152-point k-mesh for the density of states): 17 s on 16 vCPUs (AMD EPYC).", "Together these used 14 vCPU-minutes."]}}